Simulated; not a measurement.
{"formula": "SrB2S4", "space_group": "P2_1/c", "property": "point defect", "of": {"defect": "Si on B's site", "site": ["B", "4e", 0.4657, 0.5839, 0.5689]}, "method": {"name": "HSE06 supercell at one k-point, with the atoms held where r²SCAN left them after a search in PBEsol, and corrected for its size", "program": "VASP 6.6.1, with our DFT code for the band gap and the permittivities, and pydefect 0.10.1 for the correction", "known_error": "Twenty donors' levels were 0.13 eV from measured ones on average, but the eight deeper than 0.1 eV were 0.3 off and the worst 1.2."}, "notes": ["Only the nearest neighbours are listed, so longer bonds may be left out.", "The remaining notes are on the crystal's structure and ground state.", "The gap in r²SCAN is typically 20 to 30% too narrow, by our tests."], "caution": "Some of these results are doubtful; see the notes after them.", "values": {"host_band_gap_eV": 3.83, "stable_charges": [1, -1], "transition_levels": [{"charges": "+1/-1", "above_valence_band_eV": 2.47, "below_conduction_band_eV": 1.36}]}, "structure": {"cell": {"a": 6.512, "b": 14.204, "c": 6.12, "beta": 109.98}, "sites": [["Sr", "4e", 0.1889, 0.1032, 0.3043], ["B", "4e", 0.2709, 0.7278, 0.8202], ["B", "4e", 0.4657, 0.5839, 0.5689], ["S", "4e", 0.0857, 0.7389, 0.0062], ["S", "4e", 0.2673, 0.0075, 0.8563], ["S", "4e", 0.3708, 0.5998, 0.8301], ["S", "4e", 0.4724, 0.1957, 0.0609]], "relaxed_in": "r²SCAN", "starting_structure": "a measured one from the Crystallography Open Database"}, "ground_state": {"method": "r²SCAN", "program": "our DFT code", "energy_above_hull_meV_per_atom": 0, "magnetic_order": "none"}, "notes_on_the_results": {"notes": ["Charges from +1 to −1 were calculated, in a supercell of 84 atoms whose images lie 10.3 Å apart. There, at one mean-value k-point, away from Γ, VASP relaxed 13 defect structures with PBEsol, and then, with r²SCAN, the best at each charge that the defect held. A relaxation stops, often at its first step in the second functional, once it is predicted to gain under 4 meV more in the first or 8 meV in the second, and that gain is counted. One that runs out of steps may have up to 50 meV left. The size correction (after Kumagai and Oba) uses a static permittivity of 8.4 to 10.9 by axis. Of two sites it is on the one that is lowest at a charge of +1, by 0.04 eV in PBEsol. Its other charges were started only there, and on another site its levels may differ.", "VASP then ran HSE06 on three of the defect's structures and on the perfect cell, with the atoms held. Those are the states that were stable in r²SCAN or might become so, and the hybrid hasn't tested any other charge. The valence-band top is the perfect cell's highest level, moved by r²SCAN's step from its k-point to the true top, and the gap of 3.8 eV is HSE06's by our DFT code.", "As the Fermi level rises through the gap, the defect's charge goes from +1 to −1. (+1/−1) lies 2.47 eV above the valence-band top and 1.36 eV below the conduction-band bottom. It takes more than one electron at once (negative U), and there the charge 0 lies 0.45 eV higher.", "Counting from the valence-band top, the study from r²SCAN's energies, in the same gap, has (+1/−1) at 2.49 eV.", "At a charge of +1, it has 4 S at 2.08 to 2.13 Å, where B had 4 S at 1.88 to 1.97 Å. At a charge of −1, it has 3 S at 2.11 to 2.19 Å, where B had 4 S at 1.88 to 1.97 Å (of which 1 S is now 3.64 Å away), and lies 1.4 Å off the site.", "HSE06 often makes so wide a gap too narrow, by a few tenths of an eV or, in the widest, by over 2 eV, so levels may lie further from one edge or both than is given, and one just inside the true gap may be missed."]}, "run_times": {"this_property": ["Our DFT code, r²SCAN single point (28 atoms, 20 k-points): 17 s on 4 vCPUs (AMD EPYC).", "Our DFT code, HSE06 single point with band energies (28 atoms, 12 k-points, bands at 1 k-point): 1.8 min on 16 vCPUs (AMD EPYC).", "Our DFT code, r²SCAN single point with band energies (28 atoms, 40 k-points, bands at 4 k-points): 12 s on 16 vCPUs (AMD EPYC).", "Our DFT code, r²SCAN DFPT Γ-point phonons, permittivity and Born charges with their ground state (28 atoms, 20 k-points, 80-point k-mesh for the density and further k-points of its own for the field's response): 2.5 min on 16 vCPUs (AMD EPYC).", "pydefect, finite-size charge corrections, 14 runs: 2 to 4 s each on 4 vCPUs, summing to 40 s.", "Its runs, timed or not, include those on the perfect crystal, and the semilocal search for the defect's structures."]}}